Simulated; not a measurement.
{"formula": "K4Np3S8", "space_group": "R-3m", "property": "effective masses", "method": {"name": "r²SCAN+rVV10 without spin–orbit coupling or phonons, as the bare bands' conductivity masses, averaged over each edge's carriers at 300 K", "program": "The DFT code and BoltzTraP2 26.3.1"}, "notes": ["A carrier's mass is the harmonic mean over directions.", "The distance to the next band is the least at one k-point, among the states within 0.1 eV of the edge.", "The masses are averaged over magnetic domains.", "The moments are held in their order, which a real crystal may have lost at 300 K. Another order, even of nearly the same energy, can halve or double a heavy mass.", "Values are capped at 50 mₑ. A heavier mass is only rough, and the interpolation's noise can make it far too light.", "In reality an actinide's 5f bands are much changed by spin–orbit coupling and by correlation, which are left out, so the figures for any edge that is made of them are only a rough guide.", "The remaining notes are on the crystal's structure and ground state.", "A partly filled 5f shell has several states in r²SCAN, and a calculation can end in one that is up to 0.1 eV per atom above the lowest, with another gap and another ranking of the magnetic orders.", "The ground state's moments on neptunium are the spins alone, without the orbital moments that spin–orbit coupling brings. The real moments on neptunium, and their order, may be quite different, or they may vanish.", "r²SCAN puts the filled 5f levels of neptunium too high and the empty ones too low, so the real gap may be much wider than r²SCAN's.", "r²SCAN+rVV10 can choose the wrong magnetic order, or give one to a crystal that really has none."], "caution": "Some of these results are doubtful; see the notes after them.", "structure": {"cell": {"a": 8.235, "c": 23.112}, "sites": [["K", "3a", 0, 0, 0], ["K", "3b", 0, 0, 0.5], ["K", "6c", 0, 0, 0.3574], ["Np", "9d", 0.5, 0, 0.5], ["S", "6c", 0, 0, 0.2271], ["S", "18h", 0.1497, 0.8503, 0.1031]], "relaxed_in": "r²SCAN+rVV10", "starting_structure": "a calculated one from the Alexandria database"}, "values": {"electron_mass_mₑ": "over 50", "electron_masses_by_direction_mₑ": {"in the ab plane": 37, "along c": "over 50"}, "electron_density_of_states_mass_mₑ": 19, "effective_density_of_conduction_states_at_300_K_per_cm3": 2.1e+21, "distance_to_the_next_conduction_band_of_its_spin_eV": 0.01, "hole_mass_mₑ": 10, "hole_masses_by_direction_mₑ": {"in the ab plane": 7.5, "along c": 39}, "hole_density_of_states_mass_mₑ": 5.7, "effective_density_of_valence_states_at_300_K_per_cm3": 3.4e+20, "distance_to_the_next_valence_band_of_its_spin_eV": 0.02}, "ground_state": {"method": "r²SCAN+rVV10", "program": "dft", "energy_above_hull_meV_per_atom": 85, "magnetic_order": "antiferromagnetic"}, "notes_on_the_results": {"notes": ["Electrons: 37.2 mₑ in the ab plane and 1600 along c, with a harmonic mean of 55. Their density-of-states mass, with all bands and valleys, is 18.9 mₑ. At the edge's own wavevector, the next band of its spin lies 0.02 eV higher. Among the states within 0.1 eV of the edge, that vertical distance falls to about 0.01 eV.", "The gap of these bands, 1.17 eV, is well under HSE06's, 2.52, so their edges may be other states than the real ones, or have other shapes.", "The magnetic cell is twice as large as the crystal's primitive cell. That folds the bands, so the next band can be the same one, brought from another wavevector."], "on_the_method": {"known_error": "We have no test on magnets or on bands as narrow as its electrons' and holes', whose masses depend strongly on the functional, and whose real carriers often hop as small polarons."}}, "run_times": {"this_property": ["r²SCAN+rVV10 single point with band energies, 4 runs (30 atoms, 54 k-points, spin-polarised): from 32 min (bands at 139 k-points) to 52 min (bands at 320 k-points) on 16 vCPUs (Intel Xeon), summing to 2.6 h.", "BoltzTraP2, band interpolation and Boltzmann transport (30 atoms, 32 bands, 121 irreducible k-points): 5 s on 4 vCPUs (Intel Xeon).", "Together these used 42 vCPU-hours."]}}